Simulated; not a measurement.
{"formula": "Ag8GeS6", "space_group": "Pmn2_1", "property": "band gap", "method": {"name": "HSE06, without phonons or spin–orbit coupling, but for the values that name the coupling", "program": "dft", "known_error": "In our tests on 80 compounds of Cu or Ag, HSE06 missed the measured gap by 0.35 eV on average, and was usually too narrow."}, "notes": ["HSE06's band edges were sought on its k-mesh, at points where the ground state's bands lie at or near their edges, and where its own levels pointed to a narrower gap. So a place that symmetry doesn't fix is usually taken from those bands, and is only rough.", "Coordinates of k are in the reciprocal axes of the conventional cell."], "structure": {"cell": {"a": 7.672, "b": 7.48, "c": 10.54}, "sites": [["Ag", "2a", 0, 0.124, 0], ["Ag", "2a", 0, 0.2122, 0.442], ["Ag", "4b", 0.2018, 0.647, 0.1167], ["Ag", "4b", 0.2041, 0.6059, 0.8279], ["Ag", "4b", 0.2034, 0.0303, 0.2308], ["Ge", "2a", 0, 0.7457, 0.483], ["S", "2a", 0, 0.3038, 0.2122], ["S", "2a", 0, 0.5081, 0.6117], ["S", "2a", 0, 0.7873, 0.9649], ["S", "2a", 0, 0.983, 0.61], ["S", "4b", 0.2402, 0.7452, 0.3646]], "relaxed_in": "r²SCAN", "starting_structure": "a calculated one from the Alexandria database"}, "values": {"band_gap_eV": 1.19, "gap_type": "indirect, but nearly direct", "valence_top_at": "near k = (0.13, 0.1, 0)", "conduction_bottom_at": "Γ", "least_direct_gap_eV": 1.2, "least_direct_gap_at": "Γ", "band_gap_with_spin_orbit_eV": 1.14}, "measured": ["Measured on Ag8GeS6 (α''): band gap 1.39 eV (293 K, photoconductivity red edge).", "Measured on Ag8GeS6 (Pna21): band gap 1.39 eV (single crystal, photocurrent quantum yield spectra).", "Measured on Ag8GeS6 (Pna21): band gap 1.4 eV (single crystal).", "Measured on Ag8GeS6 (α''): optical gap 1.41 eV (295 K, absorption edge)."], "ground_state": {"method": "r²SCAN", "program": "dft", "energy_above_hull_meV_per_atom": 0, "band_gap_eV": 0.6, "magnetic_order": "none"}, "notes_on_the_results": {"notes": ["At their nearest, the two edges' k-points lie 0.13 Å⁻¹ apart.", "The gap with spin–orbit coupling is HSE06's, less the 0.05 eV that the coupling takes from the gap in r²SCAN on this structure."]}, "run_times": {"this_property": ["HSE06 single point with band energies (30 atoms, 36 k-points, bands at 7 k-points): 2.8 min on 32 vCPUs (Intel Xeon).", "r²SCAN+SOC single point with band energies (30 atoms, 24 k-points, with a search for the band edges over many further k-points): 9.0 min on 16 vCPUs (Intel Xeon).", "Together these used 3.9 vCPU-hours.", "Of these, the runs added for a study of the band edges with spin–orbit coupling (methods run: r²SCAN+SOC) used 2.4 vCPU-hours.", "A calculation may also rest on runs that weren't added for it."]}}